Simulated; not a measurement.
{"formula": "LaMnSb2", "space_group": "P4/nmm", "property": "orbital make-up of the electronic states", "method": {"name": "r²SCAN+rVV10, with Löwdin's projections of the states", "program": "our DFT code", "known_error": "In our tests on 61 crystals, our DFT code and VASP agreed within 0.05 eV on a centre and 1 point on a share nine times in ten, but another choice of orbitals often changes a share by 10 to 60% of itself, and typically moves a centre by 0.1 eV, or by 0.3 for an early metal's d and 0.7 for a metal's p."}, "notes": ["Our DFT code projects the states on free atoms' orbitals, made orthogonal by Löwdin's method, and our own script averages over energy, so counts and shares are approximate.", "A shell's centre is the mean energy of the middle 80% of its filled states, over all its element's atoms, and its marks are the means around their 10% and 90% points. Its count includes its share of the bonds, so a formally empty shell has one too.", "Energies are from the Fermi level, and states are counted down to −12 eV, or −17 for La 5d, Sb 5s and Sb 5p. A shell may have gaps between its marks, so its centre is a mean and needn't be a level. Weight in a distant band can pull a mark far out, and the centre too.", "Densities of states are of both spins, and are converged to about 5%, except beside narrow peaks and in dips. Those at the Fermi level are averaged over about 0.1 eV, so beside a steep edge they take in its tail.", "The rest of the states lies in shells that aren't named, such as most elements' outer s, or in no orbital, as between the atoms. Most metals' empty p shells aren't projected on, so their neighbours' counts and shares take in part of that weight.", "The d shell of La is wide enough to take in part of the neighbours' states, so its weight in the filled states and at the Fermi level can be too high.", "The f shell of La is empty in the free atom, so its count is mixed in from other states, and its weight in the filled states and at the Fermi level depends much on the projection.", "These states are calculated without spin–orbit coupling, which would split Sb 5p.", "The remaining notes are on the crystal's structure and ground state.", "r²SCAN+rVV10 can give a metal moments that are too large, or that the real one lacks, and can choose the wrong order."], "caution": "The crystal's structure or ground state is in some doubt; see the notes after the results.", "values": {"filled_shells": {"La 5d": {"electrons_per_atom": 2.3, "centre_eV": -2.69, "lower_mark_eV": null, "upper_mark_eV": -0.7}, "La 4f": {"electrons_per_atom": 0.2, "centre_eV": -1.82, "lower_mark_eV": -5.2, "upper_mark_eV": -0.4}, "Mn 3d": {"electrons_per_atom": 5.5, "centre_eV": -3.52, "lower_mark_eV": -4.6, "upper_mark_eV": -1.5}, "Sb 5s": {"electrons_per_atom": 1.6, "centre_eV": -9.6, "lower_mark_eV": -10.9, "upper_mark_eV": -5.8}, "Sb 5p": {"electrons_per_atom": 3.6, "centre_eV": -2.96, "lower_mark_eV": -5.3, "upper_mark_eV": -1.2}}, "states_at_the_fermi_level_per_eV_per_atom": 0.24, "mean_states_per_eV_per_atom_in_ranges_from_the_fermi_level": {"−1.5 to 0 eV": 0.42, "−0.3 to 0 eV": 0.2, "0 to 0.3 eV": 0.31, "0 to 1.5 eV": 0.68}, "shares_at_the_fermi_level_percent": {"Sb 5p": 35, "Mn 3d": 26, "La 5d": 22, "La 4f": 6, "Sb 5s": 4, "the rest": 7}, "states_at_the_fermi_level_per_eV_per_atom_of_its_element": {"La 5d": 0.21, "La 4f": 0.061, "Mn 3d": 0.24, "Sb 5s": 0.02, "Sb 5p": 0.17}}, "structure": {"origin_choice": 2, "cell": {"a": 4.352, "c": 11.139}, "sites": [["La", "2c", 0.25, 0.25, 0.2713], ["Mn", "2a", 0.75, 0.25, 0], ["Sb", "2b", 0.75, 0.25, 0.5], ["Sb", "2c", 0.25, 0.25, 0.8393]], "relaxed_in": "r²SCAN+rVV10", "starting_structure": "a calculated one from the Open Quantum Materials Database"}, "ground_state": {"method": "r²SCAN+rVV10", "program": "our DFT code", "energy_above_hull_meV_per_atom": 16, "magnetic_order": "antiferromagnetic", "kind_of_order_is_decided_in_this_method": false}, "notes_on_the_results": {"notes": ["Part of La 5d lies far down, among the s bands, which pull its lower mark down to −8.1 eV, so that isn't given as a value.", "Within 1.5 eV of the Fermi level the density of states, per eV and atom and averaged over about 0.1 eV, is highest (1.44) at +1.45 eV. Within 1.5 eV of the Fermi level it is lowest (0.18) at −0.05 eV.", "The remaining notes are on the crystal's structure and ground state.", "The magnetic order is undecided, since the lowest states are too close to rank with confidence."]}, "run_times": {"this_property": ["Our DFT code, r²SCAN+rVV10 single point with density of states (16 atoms, 192 k-points, 675-point k-mesh for the density of states, spin-polarised): 58 s on 16 vCPUs (AMD EPYC)."]}}